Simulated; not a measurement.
{"formula": "PtVTe4", "space_group": "P2/m", "property": "one free layer's structure and bands, and the energy to peel it off the crystal", "method": {"name": "r²SCAN+rVV10", "program": "dft", "known_error": "Layers with moments or a Hubbard U are all but untested against measurement, and in our tests of r²SCAN+rVV10 on others its exfoliation energies lay within the wide scatter of measurements for three crystals and 35% under the one measurement for a fourth, and of gapless layers only graphene has been compared, whose work function it put 0.3 eV too low."}, "notes": ["Energies are for each Å² that the layer has in the crystal.", "The layer's values leave out spin–orbit coupling.", "The free layer keeps the order of spins that it has within the crystal, and no other was tried.", "r²SCAN can give a metal moments that the real one lacks, so the layer's may be false, and so may the bands that it has with them.", "The shortest contact between the crystal's layers is Te–Te.", "The layer was relaxed with about 14 Å of vacuum between its images, keeping its symmetry, and wasn't tested for distortions or unstable vibrations. Its cell is converged to about 0.3% by its stress, with any steps made between relaxations in fixed cells.", "The space group and the ground state are the bulk crystal's, as are the sizes of the errors in the later notes, though their warnings about the method hold for the layer too.", "The remaining notes are on the crystal's structure and ground state.", "r²SCAN+rVV10 can give a metal moments that are too large, or that the real one lacks, and can choose the wrong order."], "caution": "Some of these results are doubtful; see the notes after them.", "structure": {"free_layer": {"layer_group_in_its_standard_setting": "p2/m11", "cell": {"a": 3.751, "b": 13.226, "gamma": 90.0}, "columns": ["element", "x", "y", "height_Å", "moment_within_its_sphere_μB"], "atoms": [["Pt", 0.0, 0.0, 0.0, 0.0], ["Pt", 0.0, 0.5, 0.0, 0.0], ["V", 0.5, 0.25, 0.0, 1.83], ["V", 0.5, 0.75, 0.0, -1.83], ["Te", 0.0, 0.1633, -1.628, -0.1], ["Te", 0.0, 0.6633, -1.628, 0.1], ["Te", 0.5, 0.4189, -1.578, -0.04], ["Te", 0.5, 0.9189, -1.578, 0.04], ["Te", 0.5, 0.0811, 1.578, -0.04], ["Te", 0.5, 0.5811, 1.578, 0.04], ["Te", 0.0, 0.3367, 1.628, -0.1], ["Te", 0.0, 0.8367, 1.628, 0.1]], "relaxed_in": "r²SCAN+rVV10"}, "bulk_crystal": {"cell": {"a": 5.763, "b": 3.868, "c": 6.973, "beta": 90.75}, "sites": [["Pt", "1a", 0, 0, 0], ["V", "1f", 0, 0.5, 0.5], ["Te", "2m", 0.2628, 0, 0.3272], ["Te", "2n", 0.249, 0.5, 0.8355]], "relaxed_in": "r²SCAN+rVV10", "starting_structure": "a calculated one from the Alexandria database"}}, "values": {"exfoliation_energy_meV_per_Å2": 27.8, "exfoliation_energy_meV_per_atom": 125, "exfoliation_energy_without_relaxing_the_layer_meV_per_Å2": 34.8, "layer_band_gap_eV": 0.0, "layer_states_at_fermi_level_per_eV_per_atom": 0.49, "layer_work_function_eV": 5.19, "layer_magnetic_order": "antiferromagnetic", "layer_thickness_between_outermost_nuclei_Å": 3.26, "layer_strain_when_freed_percent": {"least": -5.2, "greatest": -3.0}, "layer_spacing_in_the_crystal_Å": 5.76, "shortest_contact_between_layers_Å": 3.61}, "ground_state": {"method": "r²SCAN+rVV10", "program": "dft", "energy_above_hull_meV_per_atom": 84, "magnetic_order": "antiferromagnetic"}, "notes_on_the_results": {"notes": ["The cell given is the layer's magnetic one, with 2 times the area of its chemical cell.", "The layer's energy falls unusually far as it relaxes. That may mean that its electrons have settled in another state than the crystal's, and then its values are false."]}, "run_times": {"this_property": ["r²SCAN+rVV10 single point, 13 runs (12 atoms, spin-polarised): from 19 s (75 k-points, cell with vacuum) to 92 s (672 k-points) on 16 vCPUs, summing to 13 min.", "r²SCAN+rVV10 relaxation in a fixed cell, 7 runs (12 atoms, 56 k-points, spin-polarised, cell with vacuum): from 27 s to 50 s (both of those: 5 steps) on 16 vCPUs (AMD EPYC), summing to 4.4 min.", "r²SCAN+rVV10 single point with band energies (12 atoms, 75 k-points, bands at 94 k-points, spin-polarised, cell with vacuum): 66 s on 16 vCPUs (AMD EPYC).", "Together these used 4.8 vCPU-hours."]}}